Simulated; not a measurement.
{"defect": "a vacancy of Ta", "place": "in the electrode's outer plane at interface 1", "stack": "monoclinic HfO₂(001) between TaC(001) electrodes", "series": ["The electrode's outermost Ta site at interface 1, in a stack of monoclinic HfO₂(001) between TaC(001) electrodes, by what takes it", "A vacancy of Ta, in a stack of monoclinic HfO₂(001) between TaC(001) electrodes, by its depth"], "model": "The clean cell has 310 atoms and an area of 132 Å², with sides of 11.5 and 11.6 Å. It repeats the electrode and the oxide with no vacuum, so it's a shorted capacitor with two interfaces, whose outer planes of metal are 19.3 Å apart. The electrode is 5 atomic planes of rock-salt TaC(001). It's strained by +1.8% and +0.5% in the plane, to fit the oxide, which has r²SCAN's lattice. The oxide has its exact formula, with no further oxygen for the electrode. From interface 1 to 2, its planes of 10 cations have 13, 17, 20, 20, 20, 18 and 12 O atoms before, between and after them. The electrode has drawn O outwards, so that the oxide's outer layers are rebuilt and have O vacancies of their own. The learned potential PET-MAD annealed its faces from 2200 K, with springs that kept the electrode whole and the layers from mixing. r²SCAN took the lowest of 2 such stacks, tried 14 local disturbances on it (none of the last round lowered it by over 0.06 eV), and relaxed its atoms and period. It is one model, and a real interface has many structures. ", "method": "Plane-wave PAW DFT, with waves that fade out about a cutoff of 510 eV and end at 561, a shifted 2×2×1 k-mesh and 0.2 eV of Gaussian smearing, extrapolated to none. The meta-GGA r²SCAN relaxed all the atoms. The screened hybrid HSE06, the meta-GGA LAK and the GGA PBEsol are single points on its structures. Each functional's last run had a search for lower electronic states, and a free spin unless a note says otherwise. A hybrid gives the oxide the widest gap of these, and is the least suited to the metal. The learned potential PET-MAD relaxed 21 starts at this site. r²SCAN relaxed 1 of the resulting forms. Before r²SCAN's lowest form was chosen, another learned potential relaxed 64 distortions of the best so far, and r²SCAN relaxed 3 of the new forms that it gave. The lattice is the clean stack's. Every formation energy includes r²SCAN's step to a 4×4×1 mesh, which is −0.14 eV. The oxide's band edges are its bulk's in the same functional, lined up by the potential at its inner atoms. The cell is neutral, so any charge on the defect comes from the electrodes, whose Fermi level sets it. Every value is for this cell's 7.5 × 10¹³ defects per cm², with no correction to a lone defect. Inside the oxide that density favours smaller charges, lowers a positive defect's levels and raises a negative one's. No value has vibrations or temperature.", "known_errors": "Against 10 measured barriers for electrons, in stacks with stoichiometric interfaces, HSE06 was 1.34 eV off on average (42% of their size), mostly too low. That failed our check, as it did no better between like cases than predicting no change. Against 8 measured barriers for electrons, in stacks with oxidised interfaces, HSE06 was 0.80 eV off on average (25% of their size), mostly too low. That failed our check, as it did no better between like cases than predicting no change. A defect's shift of the barrier had the measured sign in 9 of 9 cases in HSE06, as a median over sites, though 7 of those medians were under 0.1 eV. No formation energy or size of a shift was checked. Where this model's barriers differ from a real gate's, a defect inside the oxide can take another charge there, and its energy differs by about its charge times that. In r²SCAN, doubling the cell's area (at one k-point) lowered the formation energies of charged defects inside the oxide by 0.07 to 0.21 eV in HfO₂ (four cases, averaging 3.5% of their mean size) and by 0.4 to 0.5 eV in SiO₂ (three, 23%). It moved two in amorphous Al₂O₃ by −0.1 and +0.7 eV, the second of which had rebuilt the small cell's glass, and two at an interface by up to 0.06 eV. A harder search, from other random starts, agreed within 0.02 eV in 22 of 23 sampled cases, and lowered one O vacancy in a glass by 1.4 eV (23%). Both used only PET-MAD. Further starts from another learned potential lowered 5 of 50 cases by over 0.1 eV, by a median of 0.4 eV (19%) and up to 4.8, and the method says whether this case had those. No search annealed, so a lower form can still be missed, above all in a glass.", "conventions": "A formation energy exchanges atoms with bcc Ta. A solid element has its r²SCAN structure and no spin, and a hybrid's energy for a metal is a doubtful zero. Edges and peaks count from the Fermi level, and the near atoms' places from the defect, with z rising through the oxide from interface 1 to 2. The barrier runs from the Fermi level to the oxide's conduction edge. The bands' shift fades towards a far electrode because the two are shorted. The barrier's shift follows that of the bands back to the nearer interface, and a positive one raises the electrode's effective work function.", "the_site_in_the_clean_stack_in_r²SCAN": [{"atom": "Ta116", "bonds_angstrom": ["C 2.16", "C 2.24", "C 2.27", "C 2.28", "C 2.28", "O 2.46"], "bader_charge": 1.98}], "formation_energy_eV": {"HSE06": 4.22, "LAK": 3.39, "r²SCAN": 3.81, "PBEsol": 4.55}, "shift_of_that_barrier_eV": {"HSE06": 0.17, "LAK": 0.16, "r²SCAN": 0.15, "PBEsol": 0.13}, "agreement_of_the_functionals": {"formation_energy": "the same sign in all, with a spread of 1.16 eV, or 29% of its mean size", "shift_of_the_barrier": "the same sign in all, with a spread of 0.04 eV, or 26% of its mean size"}, "relaxed_structure": {"r²SCAN": {"bonds_angstrom": {"C82": {"Ta102": 2.16, "Ta94": 2.17, "Ta86": 2.18, "Ta93": 2.18, "Ta64": 2.27}, "C122": {"Ta125": 2.13, "Ta129": 2.15, "Ta102": 2.2, "Ta126": 2.25}, "C106": {"Ta117": 2.18, "Ta86": 2.26, "Ta109": 2.29, "Ta126": 2.3, "Hf148": 2.45}, "C111": {"Ta123": 2.14, "Ta129": 2.29, "Ta130": 2.32, "Hf142": 2.34, "Ta93": 2.44}, "C112": {"Ta117": 2.02, "Ta94": 2.14, "Ta123": 2.24, "Ta124": 2.24}, "O157": {"Hf148": 1.98, "Hf142": 2.03}}, "distances_across_the_vacancy_angstrom": {"C82–C112": {"now": 3.21, "clean": 3.11}, "C106–O157": {"now": 3.62, "clean": 3.12}, "C106–C112": {"now": 3.36, "clean": 3.17}, "C111–C112": {"now": 3.27, "clean": 3.18}, "C82–C122": {"now": 3.3, "clean": 3.2}, "C122–C106": {"now": 3.38, "clean": 3.22}}, "largest_move_of_a_host_atom_angstrom": {"within 5 Å": 0.57, "beyond": 0.22}, "near_atoms_angstrom": {"C82": [-0.01, -0.02, -2.23], "C111": [0.38, -2.3, 0.32], "C122": [2.31, 0.44, 0.06], "C106": [-0.51, 2.3, 0.13], "C112": [-2.34, -0.52, -0.08], "Ta117": [-2.53, 1.49, -0.01], "Ta102": [2.1, 0.41, -2.13], "Ta86": [-0.47, 2.1, -2.12], "O157": [-0.17, 0.13, 3.02], "Ta93": [0.43, -2.15, -2.12], "Ta129": [2.57, -1.69, 0.06], "Ta94": [-2.13, -0.51, -2.2], "Hf142": [-0.29, -1.83, 2.51], "Ta126": [1.75, 2.62, -0.03], "Ta123": [-1.71, -2.66, -0.03], "Hf148": [-0.69, 1.98, 2.55], "O132": [1.25, 2.69, 2.04], "Ta125": [4.39, 0.92, 0.04], "Ta64": [-0.02, 0.0, -4.5], "Ta130": [0.96, -4.51, -0.05], "Ta109": [-0.77, 4.57, -0.04], "Ta124": [-4.52, -1.0, -0.06]}}}, "other_minima_without_the_electronic_search": {"r²SCAN": [{"eV_higher": 0.28}, {"eV_higher": 0.93}, {"eV_higher": 1.3}]}, "electrons": {"HSE06": {"bader_charges": {"C82": -1.86, "C122": -1.73, "C106": -1.86, "C111": -1.91, "C112": -1.69, "O157": -1.35}, "their_changes_from_the_clean_stack": {"C82": 0.17, "C122": 0.17, "C106": 0.14, "C111": 0.17, "C112": 0.16, "O157": 0.01}, "spin_on_the_near_atoms_muB": 0.0, "shift_of_the_oxide's_bands_eV_by_distance_from_that_interface": {"5 Å": 0.11, "7 Å": 0.12, "10 Å": 0.09, "13 Å": 0.06, "15 Å": 0.03}}, "LAK": {"bader_charges": {"C82": -1.99, "C122": -1.84, "C106": -1.96, "C111": -2.02, "C112": -1.78, "O157": -1.35}, "their_changes_from_the_clean_stack": {"C82": 0.19, "C122": 0.2, "C106": 0.16, "C111": 0.2, "C112": 0.19, "O157": 0.02}, "spin_on_the_near_atoms_muB": 0.0, "shift_of_the_oxide's_bands_eV_by_distance_from_that_interface": {"5 Å": 0.1, "7 Å": 0.11, "10 Å": 0.08, "13 Å": 0.05, "15 Å": 0.03}}, "r²SCAN": {"bader_charges": {"C82": -1.84, "C122": -1.71, "C106": -1.83, "C111": -1.88, "C112": -1.66, "O157": -1.33}, "their_changes_from_the_clean_stack": {"C82": 0.18, "C122": 0.18, "C106": 0.14, "C111": 0.17, "C112": 0.16, "O157": 0.02}, "spin_on_the_near_atoms_muB": 0.0, "shift_of_the_oxide's_bands_eV_by_distance_from_that_interface": {"5 Å": 0.1, "7 Å": 0.1, "10 Å": 0.08, "13 Å": 0.05, "15 Å": 0.03}}, "PBEsol": {"bader_charges": {"C82": -1.7, "C122": -1.58, "C106": -1.7, "C111": -1.74, "C112": -1.53, "O157": -1.27}, "their_changes_from_the_clean_stack": {"C82": 0.17, "C122": 0.16, "C106": 0.13, "C111": 0.16, "C112": 0.15, "O157": 0.01}, "spin_on_the_near_atoms_muB": 0.0, "shift_of_the_oxide's_bands_eV_by_distance_from_that_interface": {"5 Å": 0.09, "7 Å": 0.09, "10 Å": 0.07, "13 Å": 0.05, "15 Å": 0.03}}}, "run_times": ["search of the defect's forms with the learned potential PET-MAD (309 atoms): 330 s on 16 vCPUs (AMD EPYC).", "relaxation with r²SCAN, 5 runs (309 to 310 atoms): 148 to 2,413 s each on 32 vCPUs (AMD EPYC, AMD EPYC 9755, Intel Xeon).", "single point with r²SCAN, 4 runs (309 to 310 atoms): 524 to 4,076 s each on 32 vCPUs (AMD EPYC, AMD EPYC 9755, Intel Xeon).", "relaxations with a learned potential, and not DFT (309 atoms): 14 s on one shared H100.", "single point with HSE06 (310 atoms): 305 s on one H200.", "single point with HSE06 (309 atoms): 356 s on one H100.", "single point with LAK, 2 runs (309 to 310 atoms): 1,358 to 2,949 s each on 32 vCPUs (AMD EPYC, Intel Xeon).", "single point with PBEsol, 2 runs (309 to 310 atoms): 994 to 1,977 s each on 32 vCPUs (AMD EPYC, Intel Xeon)."]}